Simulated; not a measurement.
{"series": "Ions by the loss of NCO from Zr(NCO)X3, in the gas", "what_changes": "the ligand X", "about": "These values are gathered from the members' own records, and the series may have further members that aren't given here. A pair of members is compared in the methods that have both. The methods disagree on it if two put it in opposite orders, each by more than any stated margin, and it's otherwise too close to tell if one is within that margin. Signs are counted likewise. A percentage is null where the mean size is within the margin. Agreement between methods doesn't show that they're right.", "quantities": [{"quantity": "the threshold at 0 K of dissociative attachment, with the electron on what is lost, in eV", "methods_and_checks": ["A threshold is the least energy that an electron has to bring for the parts at rest, with no barrier or resonance calculated, and a negative one means that the step gives out energy. Single points in PySCF, in a triple-zeta basis with diffuse functions (quadruple zeta for CCSD(T)), on ωB97X-D3(BJ) structures, with a shared spin–orbit shift and, unless the value is vertical, zero-point energy. A member may never have been made. Each ion has the lowest form that any start reached. Other isomers weren't searched for, and may lie lower. Thresholds of attachment aren't checked against measurements."], "members": [{"member": "e⁻ + ZrCl3(NCO) → ZrCl3 + NCO⁻ (X = Cl)", "ωB97M-V": 1.48, "PBE0-D3(BJ)": 1.58, "r²SCAN-D4": 1.62, "B2GP-PLYP-D3(BJ)": 1.61, "CCSD(T)": 1.48}, {"member": "e⁻ + Zr(NCO)(NMe2)3 → Zr(NMe2)3 + NCO⁻ (X = NMe2, dimethylamido)", "ωB97M-V": 1.98, "PBE0-D3(BJ)": 1.97, "r²SCAN-D4": 1.95, "B2GP-PLYP-D3(BJ)": 2.07}, {"member": "e⁻ + Zr(NCO)(OMe)3 → Zr(OMe)3 + NCO⁻ (X = OMe, methoxo)", "ωB97M-V": 1.74, "PBE0-D3(BJ)": 1.77, "r²SCAN-D4": 1.75, "B2GP-PLYP-D3(BJ)": 1.82}], "agreement": {"margin": 0.05, "all methods": {"on_each_member's_sign": {"agree": 3, "disagree": 0}, "on_each_pair's_order": {"agree": 3, "disagree": 0}}, "PBE0-D3(BJ) against ωB97M-V": {"on_each_member's_sign": {"agree": 3, "disagree": 0}, "on_each_pair's_order": {"agree": 3, "disagree": 0}, "mean_difference": 0.04, "mean_absolute_difference_as_percent_of_the_mean_size": 2.7, "mean_absolute_difference_in_changes_between_members_as_percent_of_their_mean_size": 22.0}, "r²SCAN-D4 against ωB97M-V": {"on_each_member's_sign": {"agree": 3, "disagree": 0}, "on_each_pair's_order": {"agree": 3, "disagree": 0}, "mean_difference": 0.04, "mean_absolute_difference_as_percent_of_the_mean_size": 3.5, "mean_absolute_difference_in_changes_between_members_as_percent_of_their_mean_size": 34.0}, "B2GP-PLYP-D3(BJ) against ωB97M-V": {"on_each_member's_sign": {"agree": 3, "disagree": 0}, "on_each_pair's_order": {"agree": 3, "disagree": 0}, "mean_difference": 0.1, "mean_absolute_difference_as_percent_of_the_mean_size": 5.8, "mean_absolute_difference_in_changes_between_members_as_percent_of_their_mean_size": 10.0}}}, {"quantity": "the threshold at 0 K of dissociative ionisation, in eV", "methods_and_checks": ["A threshold is the least energy that an electron has to bring for the parts at rest, with no barrier or resonance calculated, and a negative one means that the step gives out energy. Single points in PySCF, in a triple-zeta basis with diffuse functions (quadruple zeta for CCSD(T)), on ωB97X-D3(BJ) structures, with a shared spin–orbit shift and, unless the value is vertical, zero-point energy. A member may never have been made. Each ion has the lowest form that any start reached. Other isomers weren't searched for, and may lie lower. The check that follows covers only the members that are marked as within it. On 16 measured thresholds of dissociative ionisation (of halomethanes, three hydrides and three carbonyls), ωB97M-V is off by a mean of 0.25 eV (2.1%), which passes the limit of 3% that was set beforehand, as do its trends."], "members": [{"member": "e⁻ + ZrCl3(NCO) → ZrCl3⁺ + NCO + 2 e⁻ (X = Cl)", "ωB97M-V": 12.85, "PBE0-D3(BJ)": 12.81, "r²SCAN-D4": 12.74, "B2GP-PLYP-D3(BJ)": 13.03, "CCSD(T)": 12.95}, {"member": "e⁻ + Zr(NCO)(NMe2)3 → Zr(NMe2)3⁺ + NCO + 2 e⁻ (X = NMe2, dimethylamido)", "ωB97M-V": 10.63, "PBE0-D3(BJ)": 10.53, "r²SCAN-D4": 10.45, "B2GP-PLYP-D3(BJ)": 10.73}, {"member": "e⁻ + Zr(NCO)(OMe)3 → Zr(OMe)3⁺ + NCO + 2 e⁻ (X = OMe, methoxo)", "ωB97M-V": 11.1, "PBE0-D3(BJ)": 11.05, "r²SCAN-D4": 10.97, "B2GP-PLYP-D3(BJ)": 11.23}], "agreement": {"margin": 0.05, "all methods": {"on_each_member's_sign": {"agree": 3, "disagree": 0}, "on_each_pair's_order": {"agree": 3, "disagree": 0}}, "PBE0-D3(BJ) against ωB97M-V": {"on_each_member's_sign": {"agree": 3, "disagree": 0}, "on_each_pair's_order": {"agree": 3, "disagree": 0}, "mean_difference": -0.0633, "mean_absolute_difference_as_percent_of_the_mean_size": 0.5, "mean_absolute_difference_in_changes_between_members_as_percent_of_their_mean_size": 2.7}, "r²SCAN-D4 against ωB97M-V": {"on_each_member's_sign": {"agree": 3, "disagree": 0}, "on_each_pair's_order": {"agree": 3, "disagree": 0}, "mean_difference": -0.14, "mean_absolute_difference_as_percent_of_the_mean_size": 1.2, "mean_absolute_difference_in_changes_between_members_as_percent_of_their_mean_size": 3.2}, "B2GP-PLYP-D3(BJ) against ωB97M-V": {"on_each_member's_sign": {"agree": 3, "disagree": 0}, "on_each_pair's_order": {"agree": 3, "disagree": 0}, "mean_difference": 0.137, "mean_absolute_difference_as_percent_of_the_mean_size": 1.2, "mean_absolute_difference_in_changes_between_members_as_percent_of_their_mean_size": 3.6}}}, {"quantity": "the threshold at 0 K of dissociative attachment, with the electron on what remains, in eV", "methods_and_checks": ["A threshold is the least energy that an electron has to bring for the parts at rest, with no barrier or resonance calculated, and a negative one means that the step gives out energy. Single points in PySCF, in a triple-zeta basis with diffuse functions (quadruple zeta for CCSD(T)), on ωB97X-D3(BJ) structures, with a shared spin–orbit shift and, unless the value is vertical, zero-point energy. A member may never have been made. Each ion has the lowest form that any start reached. Other isomers weren't searched for, and may lie lower. Thresholds of attachment aren't checked against measurements."], "members": [{"member": "e⁻ + ZrCl3(NCO) → ZrCl3⁻ + NCO (X = Cl)", "note": "The methods disagree on the spin of ZrCl3⁻: the triplet is lower in PBE0-D3(BJ), by up to 0.02 eV. The relaxed ZrCl3⁻ is taken as the singlet in every method. In the reference determinant of B2GP-PLYP-D3(BJ), ZrCl3⁻ is a mixture of spins (⟨S²⟩ is 0.62, against 0.00 for a pure singlet), which makes B2GP-PLYP-D3(BJ) less sure.", "ωB97M-V": 3.54, "PBE0-D3(BJ)": 3.71, "r²SCAN-D4": 3.68, "B2GP-PLYP-D3(BJ)": 3.91, "CCSD(T)": 3.61}, {"member": "e⁻ + Zr(NCO)(NMe2)3 → Zr(NMe2)3⁻ + NCO (X = NMe2, dimethylamido)", "ωB97M-V": 5.38, "PBE0-D3(BJ)": 5.31, "r²SCAN-D4": 5.24, "B2GP-PLYP-D3(BJ)": 5.45}, {"member": "e⁻ + Zr(NCO)(OMe)3 → Zr(OMe)3⁻ + NCO (X = OMe, methoxo)", "ωB97M-V": 4.97, "PBE0-D3(BJ)": 4.97, "r²SCAN-D4": 4.94, "B2GP-PLYP-D3(BJ)": 5.11}], "agreement": {"margin": 0.05, "all methods": {"on_each_member's_sign": {"agree": 3, "disagree": 0}, "on_each_pair's_order": {"agree": 3, "disagree": 0}}, "PBE0-D3(BJ) against ωB97M-V": {"on_each_member's_sign": {"agree": 3, "disagree": 0}, "on_each_pair's_order": {"agree": 3, "disagree": 0}, "mean_difference": 0.0333, "mean_absolute_difference_as_percent_of_the_mean_size": 1.7, "mean_absolute_difference_in_changes_between_members_as_percent_of_their_mean_size": 13.0}, "r²SCAN-D4 against ωB97M-V": {"on_each_member's_sign": {"agree": 3, "disagree": 0}, "on_each_pair's_order": {"agree": 3, "disagree": 0}, "mean_difference": -0.01, "mean_absolute_difference_as_percent_of_the_mean_size": 2.2, "mean_absolute_difference_in_changes_between_members_as_percent_of_their_mean_size": 15.2}, "B2GP-PLYP-D3(BJ) against ωB97M-V": {"on_each_member's_sign": {"agree": 3, "disagree": 0}, "on_each_pair's_order": {"agree": 3, "disagree": 0}, "mean_difference": 0.193, "mean_absolute_difference_as_percent_of_the_mean_size": 4.2, "mean_absolute_difference_in_changes_between_members_as_percent_of_their_mean_size": 16.3}}}]}